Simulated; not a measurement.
{"formula": "Sr2AgCuS2F2", "space_group": "P-4m2", "property": "large polarons", "method": {"name": "r²SCAN, by Fröhlich's model and Feynman's solution of it, from the band masses, the Born charges and the vibrations at Γ", "program": "dft", "known_error": "In our tests on six simple semiconductors and halides, the electrons' coupling lay within 20% of the value that follows from measurements in five (listed by Devreese, arXiv:cond-mat/0004497) and was half of it in CuCl (whose measured phonon we took from memory), and holes, edges of d or f bands and compounds of Pb, Bi or Po weren't tested."}, "notes": ["Masses are in electron masses, at the polar phonons' energy from each band edge, and α is the Fröhlich coupling. The model leaves out short-range forces, which can trap a carrier whatever its α.", "The remaining notes are on the crystal's structure and ground state.", "r²SCAN puts Cu's and Ag's filled d levels too high, so such a compound's gap is typically 0.6 to 1.1 eV too narrow, and can close."], "caution": "Some of these results are doubtful; see the notes after them.", "structure": {"cell": {"a": 4.007, "c": 8.908}, "sites": [["Ag", "1a", 0, 0, 0], ["Sr", "2g", 0, 0.5, 0.3386], ["Cu", "1b", 0.5, 0.5, 0], ["S", "2g", 0, 0.5, 0.8206], ["F", "1c", 0.5, 0.5, 0.5], ["F", "1d", 0, 0, 0.5]], "relaxed_in": "r²SCAN", "starting_structure": "a calculated one from the Open Quantum Materials Database"}, "values": {"electron_frohlich_coupling": null, "electron_polaron_binding_meV": null, "electron_polaron_mass_m_e": null, "hole_frohlich_coupling": null, "hole_polaron_binding_meV": null, "hole_polaron_mass_m_e": null, "mean_longitudinal_polar_phonon_meV": null}, "ground_state": {"method": "r²SCAN", "program": "dft", "energy_above_hull_meV_per_atom": 34, "magnetic_order": "none"}, "notes_on_the_results": {"notes": ["A vibration at Γ is imaginary, at 66i cm⁻¹, so the crystal would distort. That vibration's kinetic energy is 37% S, 28% Cu, 20% Ag and 11% Sr.", "ε∞ is 4.75. What follows is for the undistorted crystal, and leaves out any vibration that stays imaginary with the long wave's own field. By the others, 1/ε∞ − 1/ε₀, as a mean over directions, is 0.174. The longitudinal polar modes that screen most lie between 5 and 46 meV. One mean stands for them only roughly. Of all this, only ε∞ counts as a value.", "Electrons, at Γ: the conductivity mass is 0.37, and α uses ⟨√m⟩² = 0.37. Summed over the polar modes, α is 2.82, and with a mean phonon of 23 meV the length √(ħ/2mω) is 21.1 Å. The polaron is bound by 67.2 meV, and its mass is 0.66. None of these numbers for the electrons counts as a value, since the crystal would distort.", "Holes, at Γ: the conductivity mass is 1.7, and α uses ⟨√m⟩² = 2.0, over 2 bands. Summed over the polar modes, α is 6.67, and with a mean phonon of 23 meV the length √(ħ/2mω) is 9.2 Å. The polaron is bound by 176 meV, and its mass is 250. With the band's anisotropy, the coupling is taken to add to the polaron's mass as α = 10.53 would in a round band. The bands' mixing, which is left out, would make the polaron heavier. By direction and band, the masses run from about 0.43 to 71 or more, so one mass stands for them only roughly. The polaron's binding and mass are unsure, since so strongly coupled a carrier may well trap itself and hop, which a large polaron's model doesn't describe. None of these numbers for the holes counts as a value, since the crystal would distort."]}, "run_times": {"this_property": ["r²SCAN DFPT Γ-point phonons, permittivity and Born charges with their ground state (8 atoms, 100 k-points, further k-points of its own for the field's response): 17 s on 16 vCPUs (AMD EPYC).", "r²SCAN single point with band energies (8 atoms, 64 k-points, bands at 49 k-points): 25 s on 4 vCPUs (Intel Xeon).", "Together these used 6.2 vCPU-minutes."]}}